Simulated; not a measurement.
{"formula": "Ba3ZnON2", "space_group": "P4/mmm", "property": "point defect", "of": {"defect": "N on O's site"}, "method": {"name": "r²SCAN supercell at one k-point, searched from several starting structures in PBEsol, relaxed in VASP, given its energies by single points in our DFT code, corrected for its size, and set against HSE06's band edges", "program": "VASP 6.6.1 for the supercells' structures, with our DFT code for their energies, our DFT code for the band edges and the permittivity, and pydefect 0.10.1 for the correction", "known_error": "This sort of defect wasn't checked systematically, but donors' levels deeper than 0.1 eV were 0.4 eV from measured ones on average, and anion vacancies' 0.6 eV; formation energies were 0.5 eV off for Schottky and Frenkel pairs, nearly all in halides, and a like calculation of neutral oxygen vacancies was 0.8 eV off. All those tests but the oxygen vacancies' had VASP's energies for the supercells, and not our DFT code's. The cells weren't relaxed again in our DFT code, which would usually change the energies only slightly."}, "notes": ["Charges from +1 to −1 were calculated, in a supercell of 56 atoms whose images lie 11.6 Å apart. There, at one mean-value k-point, away from Γ, VASP relaxed ten defect structures with PBEsol, and then, with r²SCAN, the best at each charge that the defect held. A relaxation stops, often at its first step in the second functional, once it is predicted to gain under 4 meV more in the first or 8 meV in the second, and that gain is counted. One that runs out of steps may have up to 50 meV left. The size correction (after Kumagai and Oba) uses a static permittivity of 53 to 56 by axis.", "Only the nearest neighbours are listed, so longer bonds may be left out."], "caution": "Some of these results are doubtful; see the notes after them.", "structure": {"cell": {"a": 4.107, "c": 9.167}, "sites": [["Ba", "1a", 0, 0, 0], ["Ba", "2h", 0.5, 0.5, 0.2818], ["Zn", "1b", 0, 0, 0.5], ["O", "1c", 0.5, 0.5, 0], ["N", "2g", 0, 0, 0.3011]], "relaxed_in": "r²SCAN", "starting_structure": "a calculated one from the Materials Project"}, "values": {"host_band_gap_eV": 1.29, "stable_charges": [0, -1], "transition_levels": [{"charges": "0/-1", "above_valence_band_eV": 0.0, "below_conduction_band_eV": 1.29, "kind": "shallow acceptor"}], "formation_energy_with_fermi_level_at_valence_band_top_eV": {"0": 1.26, "-1": 1.26}, "formation_energy_with_fermi_level_in_mid_gap_eV": 0.61, "growth_for_these_energies": {"favours_the_defect": "most", "chemical_potentials_from_elements_at_0_K_eV": {"N": -1.03, "O": -5.13}, "in_equilibrium_with": ["the phases into which the crystal would decompose, in its place", "N₂ gas at 1000 K and 1 bar", "solid BaO from the Materials Project", "solid Ba₁₂N₇ from our own calculations"]}}, "ground_state": {"method": "r²SCAN", "program": "our DFT code", "energy_above_hull_meV_per_atom": 9, "magnetic_order": "none"}, "notes_on_the_results": {"notes": ["Aligned by the mean electrostatic potential, HSE06's valence-band top lies 0.48 eV below r²SCAN's, and its conduction-band bottom 0.21 eV above r²SCAN's, whose gap is 0.60 eV with the supercell's settings. Unless it is said below, a deep level stays put while those edges move, so its depth changes by that edge's shift.", "The formation energies and levels are from single points in our DFT code with r²SCAN, at the same k-point, on the structures that VASP relaxed: the perfect cell's and the defect's at charges of +1 and −1. The elements' energies are our DFT code's too, as the chemical potentials are. The structures, the spins, the orbitals that decide which states count and the band masses are VASP's. So are r²SCAN's own gap and band edges above.", "The level (0/−1) is shallow: no deeper state of its hole was found by a search that began in PBEsol, and a hydrogen-like model with a calculated band mass of 0.77 free-electron masses binds it by under 0.01 eV.", "At a charge of −1, it has 6 Ba at 2.61 to 2.87 Å, where O had 6 Ba at 2.58 to 2.90 Å.", "These energies put the crystal 9 meV per atom above its competing phases of other formulas, which is within the functional's error, so it is taken as level with them, which narrows the chemical potentials' range or fixes them.", "With the Fermi level at the valence-band top, the formation energy is 2.94 eV at a charge of +1. By these runs that charge is never stable, and in a larger cell the defect may not keep it.", "N₂ and O₂ are taken as no richer than at 1000 K and 1 bar, and all else is at 0 K. With the Fermi level less than 0.03 eV below the conduction-band bottom its energy is below zero, so it would form until it had pushed the Fermi level back.", "The remaining notes are on the crystal's structure and ground state.", "At its size, the gap in r²SCAN is typically 20 to 40% too narrow, by our tests, and can be under half the real one."]}, "run_times": {"this_property": ["Our DFT code, r²SCAN single point (7 atoms, 64 k-points): 7 s on 4 vCPUs (Intel Xeon).", "Our DFT code, HSE06 single point with band energies (7 atoms, 147 k-points, bands at 2 k-points): 57 s on 16 vCPUs (Intel Xeon).", "Our DFT code, r²SCAN single point with band energies (7 atoms, 128 k-points, bands at 4 k-points): 9 s on 4 vCPUs (Intel Xeon).", "Our DFT code, r²SCAN DFPT Γ-point phonons, permittivity and Born charges with their ground state (7 atoms, 256 k-points, further k-points of its own for the field's response): 50 s on 16 vCPUs (AMD EPYC).", "Our DFT code, r²SCAN DFPT Γ-point phonons with their ground state (7 atoms, 968 k-points): 51 s on 16 vCPUs (AMD EPYC).", "pydefect, finite-size charge corrections, 10 runs: 1 to 3 s each on 4 vCPUs (AMD EPYC), summing to 22 s.", "Our DFT code, r²SCAN single point, 3 runs (56 atoms, 1 k-point): from 60 s (charged cell) to 75 s on 4 vCPUs (Intel Xeon), summing to 3.3 min.", "Its runs, timed or not, include those on the perfect crystal, and any on an element, but not those behind its hull of competing phases."]}}